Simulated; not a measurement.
{"formula": "Y2Co4Ge3P", "space_group": "P4mm", "property": "plasma frequency and Fermi velocity", "method": {"name": "r²SCAN", "program": "The DFT code and BoltzTraP2 26.3.1", "known_error": "In our tests on 28 metals, its plasma frequencies missed the measured ones by 13% in the median and were mostly too high, most of all in the magnets Fe and FeSn, at 1.7 and 2.6 times the measured."}, "notes": ["BoltzTraP2 interpolated the bands from 845 irreducible k-points. The sums over the Fermi surface are at 300 K, without spin–orbit coupling. The plasma frequency is Drude's, unscreened. All electrons are taken to have one mean free path λ, which isn't calculated. Correlations that make electrons heavier are left out.", "These are the figures of the magnetic order that is given, and can change much with that order.", "The remaining notes are on the crystal's structure and ground state.", "r²SCAN puts the magnetic metals Cr, Fe and Co too low in energy beside many of their compounds, so one that has been made can seem unstable, most of all where that element is among its competing phases.", "r²SCAN can give a metal moments that are too large, or that the real one lacks, and can choose the wrong order."], "caution": "The crystal's structure or ground state is in some doubt; see the notes after the results.", "structure": {"cell": {"a": 3.925, "c": 9.815}, "sites": [["Y", "1a", 0, 0, 0], ["Y", "1b", 0.5, 0.5, 0.4883], ["Co", "2c", 0.5, 0, 0.2318], ["Co", "2c", 0.5, 0, 0.7467], ["Ge", "1a", 0, 0, 0.3596], ["Ge", "1a", 0, 0, 0.6215], ["Ge", "1b", 0.5, 0.5, 0.8709], ["P", "1b", 0.5, 0.5, 0.1289]], "relaxed_in": "r²SCAN", "starting_structure": "a calculated one, made by putting other elements into a structure from the Materials Project or the Crystallography Open Database and relaxing it with the learned potential PET-OMat"}, "values": {"plasma_frequency_eV": 3.57, "rms_fermi_velocity_1e5_m_per_s": 4.08, "resistivity_times_mean_free_path_1e-16_ohm_m2": 17.0, "lowest_plasma_frequency_eV": 3.24, "highest_plasma_frequency_eV": 4.15, "resistivity_times_mean_free_path_along_best_axis_1e-16_ohm_m2": 13.7, "resistivity_times_mean_free_path_along_worst_axis_1e-16_ohm_m2": 19.3, "spin_polarisation_of_current_percent": 14}, "ground_state": {"method": "r²SCAN", "program": "dft", "energy_above_hull_meV_per_atom": 6, "magnetic_order": "ferromagnetic", "kind_of_order_is_decided_in_this_method": false}, "notes_on_the_results": {"notes": ["The plasma frequency is 3.24 eV in the ab plane and 4.15 along c, with a root mean square of 3.57.", "The resistivity times λ is 19.3 × 10⁻¹⁶ Ω m² in the ab plane and 13.7 along c, with a harmonic mean of 17.0.", "The mean plasma frequency is 2.69 eV for the majority spin and 2.34 eV for the minority spin, which add in squares. In these sums the two spins have 0.26 and 0.18 states per eV and atom, with root-mean-square velocities of 4.03 and 4.15 × 10⁵ m/s. With one relaxation time, the current's spin polarisation is 14%, in favour of the majority spin.", "The remaining notes are on the crystal's structure and ground state.", "The magnetic order is undecided, since the lowest states are too close to rank with confidence."]}, "run_times": {"this_property": ["r²SCAN single point with band energies, 8 runs (10 atoms, 784 k-points, spin-polarised): from 24 s (bands at 60 k-points) to 57 s (bands at 320 k-points) on 16 vCPUs (AMD EPYC), summing to 6.0 min.", "BoltzTraP2, band interpolation and Boltzmann transport, 4 runs (10 atoms): from 8 s (14 bands, 60 irreducible k-points) to 15 s (15 bands, 845 irreducible k-points) on 4 vCPUs (AMD EPYC), summing to 42 s.", "Together these used 99 vCPU-minutes."]}}